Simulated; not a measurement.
{"formula": "Ba2CaIrO6", "space_group": "Fm-3m", "property": "refractive index and optical absorption", "method": {"name": "r²SCAN by independent particles, moved to HSE06's gap, without excitons, local fields, phonons or spin–orbit coupling", "program": "dft", "known_error": "We have no test on magnets, and in our tests on 54 other crystals with direct gaps over 1.2 eV, it missed the refractive index measured below the gap by 3% on average."}, "notes": ["Spin–orbit coupling, which is left out, may change the gap and this spectrum.", "The onsets share the error of HSE06's gap. In our one test on a magnet of a 4d or 5d metal HSE06's gap was about 2 eV wider than the measured one, and in 44 magnetic insulators of 3d metals it missed by 0.7 eV on average.", "The remaining notes are on the crystal's structure and ground state.", "The magnetic orders were compared without spin–orbit coupling, which is strong on Ir, and can change which is lowest.", "r²SCAN can choose the wrong magnetic order, or give one to a crystal that really has none."], "caution": "Some of these results are doubtful; see the notes after them.", "values": {"refractive_index_at_long_wavelengths": 2.35, "electronic_permittivity": 5.52, "refractive_index_at_589_nm": 2.81, "abbe_number": null, "onset_of_direct_absorption_at_1_per_μm_eV": 2.26, "onset_above_band_gap_eV": 0.56, "onset_of_direct_absorption_at_10_per_μm_eV": 2.35, "direct_absorption_at_589_nm_per_μm": 0.62, "efficiency_of_an_ideal_solar_cell_0.5_μm_thick_by_direct_absorption_percent": 15.8}, "structure": {"cell": {"a": 8.37}, "sites": [["Ba", "8c", 0.25, 0.25, 0.25], ["Ca", "4a", 0, 0, 0], ["Ir", "4b", 0.5, 0.5, 0.5], ["O", "24e", 0.2698, 0, 0]], "relaxed_in": "r²SCAN", "starting_structure": "a measured one from the Crystallography Open Database"}, "ground_state": {"method": "r²SCAN", "program": "dft", "energy_above_hull_meV_per_atom": 0, "magnetic_order": "antiferromagnetic"}, "notes_on_the_results": {"notes": ["Every transition is moved up by 1.16 eV, which makes the least direct gap 1.85 eV, as in HSE06. The band gap in HSE06 is 1.70 eV, and without phonons nothing is absorbed between the two.", "The transition across r²SCAN's least direct gap is weak: its Kane energy 2|p|²/m is 0.02 eV, as a mean over polarisations. That is summed over the 2 transitions within about 0.03 eV of the lowest. The first transition at that point whose mean Kane energy is 1 eV or more lies 1.14 eV higher.", "Direct absorption that is under 1 per μm, but can still matter in a thick piece, begins at the least direct gap of 1.85 eV.", "The polarisations' onsets lie close together: their spread, from where one reaches 1 per μm to where all do, is 0.01 eV.", "Up to 9 eV, the mean ε₂, smoothed, has peaks of 7.7 at 2.5 eV, 8.6 at 3.8 eV, 0.98 at 5.4 eV and 5.7 at 7.5 eV.", "Light of 589 nm lies above the direct gap, so the index there is the real part of a complex one, which we haven't tested and which can change fast with the wavelength. The mean index doesn't rise from 656 nm to 486, where it is 2.64 and 2.17, so it has no Abbe number.", "Sunlight (AM1.5G) offers 22.4 mA/cm² above the band gap of 1.70 eV, of which a film 500 nm thick on a mirror, with no reflection at its front, absorbs 12.4. With only the radiative loss of a perfect absorber with that gap, a film's efficiency would be 15.8%. That is as uncertain as the absorption near the edge.", "The shift exceeds the gap that it corrects, so the strength of the absorption near the edge is uncertain. Where that absorption is strong, the index is uncertain too, even at long wavelengths. In a magnet one shift for all transitions is crude, and those within an ion's own shell, which colour many such crystals, are missing. Its magnetic order, with its orbitals, has less symmetry than the given structure, and so adds to any difference between polarisations. Domains, or warmth, would average that part out. If p, d or f levels of Ir form a band edge, spin–orbit coupling mixes them, which can brighten a weak or forbidden transition, though not one that parity forbids.", "The order of its spins splits polarisations that the given structure makes alike, so the spread of the onsets is unsure, and the birefringence may owe something to that order.", "HSE06 can hold up moments and open a false gap in a compound of a 4d or 5d metal that is really a metal, as many ruthenates and molybdates are.", "The remaining notes are on the crystal's structure and ground state.", "Without a U, the gap in r²SCAN of a compound with moments on an open d shell can be several times too narrow."]}, "run_times": {"this_property": ["HSE06 single point with band energies (20 atoms, 32 k-points, bands at 2 k-points, spin-polarised): 4.5 min on 16 vCPUs (Intel Xeon).", "r²SCAN single point with independent-particle optics, 2 runs (20 atoms, 150 k-points, spin-polarised): 17 s (1 k-point for the optics, 67 empty bands) and 6.0 min (102 empty bands) on 16 vCPUs (AMD EPYC).", "Together these used 2.9 vCPU-hours."]}}